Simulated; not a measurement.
{"formula": "CsOsO4", "space_group": "I4_1/a", "property": "band gap", "method": {"name": "HSE06, without phonons or spin–orbit coupling", "program": "dft", "known_error": "We have no test on such magnets, and in our tests on 44 magnetic insulators of 3d metals HSE06 missed the measured gap by 0.7 eV on average."}, "notes": ["In our tests on eight semiconductors of Ru or Ir, HSE06's gaps were 0.3 eV wider than measured on average, and r²SCAN's were the nearer in six.", "Spin–orbit coupling, which is left out, may change this gap.", "An atomic sphere holds only a third to three quarters of a 4d or 5d ion's spin.", "Coordinates of k are in the reciprocal axes of the conventional cell.", "The remaining notes are on the crystal's structure and ground state.", "r²SCAN can choose the wrong magnetic order, or give one to a crystal that really has none."], "caution": "Some of these results are doubtful; see the notes after them.", "values": {"band_gap_eV": 1.84, "gap_type": "indirect", "valence_top_at": "zone-boundary point k = (0.5, 0, 0.5)", "conduction_bottom_at": "Γ", "least_direct_gap_eV": 1.97, "least_direct_gap_at": "zone-boundary point k = (0, 0, 1)", "band_gap_with_spin_orbit_eV": null, "sizes_of_the_largest_moments_within_atomic_spheres_μB": {"Os": 0.32}}, "structure": {"origin_choice": 2, "cell": {"a": 6.109, "c": 13.887}, "sites": [["Cs", "4a", 0, 0.25, 0.125], ["Os", "4b", 0, 0.25, 0.625], ["O", "16f", 0.0898, 0.0222, 0.6892]], "relaxed_in": "r²SCAN", "starting_structure": "a calculated one, made by putting other elements into a structure from the Materials Project or the Crystallography Open Database and relaxing it with the learned potential PET-OMat"}, "ground_state": {"method": "r²SCAN", "program": "dft", "energy_above_hull_meV_per_atom": 0, "band_gap_eV": 0.56, "band_gap_with_spin_orbit_eV": 0.55, "magnetic_order": "antiferromagnetic"}, "notes_on_the_results": {"notes": ["HSE06 can hold up moments and open a false gap in a compound of a 4d or 5d metal that is really a metal, as many ruthenates and molybdates are.", "HSE06 with spin–orbit coupling isn't set up here for magnets. The change that the coupling makes in r²SCAN would leave a gap of 1.83 eV, but what it does to this partly filled shell there needn't hold in HSE06."]}, "run_times": {"this_property": ["HSE06 single point with band energies (12 atoms, 32 k-points, bands at 4 k-points, spin-polarised): 53 s on 16 vCPUs (Intel Xeon)."]}}